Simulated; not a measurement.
{"formula": "LuZn3GaO6", "space_group": "R3m", "property": "effective masses", "method": {"name": "r²SCAN without spin–orbit coupling or phonons, as the bare bands' conductivity masses, averaged over each edge's carriers at 300 K", "program": "The DFT code and BoltzTraP2 26.3.1", "known_error": "In our tests against HSE06 with spin–orbit coupling, r²SCAN's mean masses were 8% off for the electrons of 12 semiconductors and 13% off for the holes of nine, which were mostly too light."}, "notes": ["A carrier's mass is the harmonic mean over directions.", "The distance to the next band is the least at one k-point, among the states within 0.1 eV of the edge.", "r²SCAN puts lutetium's filled 4f level too high, so it may form the valence top here or mix into it, where a real crystal's doesn't.", "Values are capped at 50 mₑ. A heavier mass is only rough, and the interpolation's noise can make it far too light.", "Coordinates of k are in the reciprocal axes of the conventional cell.", "The remaining notes are on the crystal's structure and ground state.", "The gap of an oxide of Zn, Cd, In or tetravalent Sn in r²SCAN is often half the real one."], "structure": {"cell": {"a": 3.328, "c": 41.114}, "sites": [["Lu", "3a", 0, 0, 0], ["Zn", "3a", 0, 0, 0.136], ["Zn", "3a", 0, 0, 0.2591], ["Zn", "3a", 0, 0, 0.7408], ["Ga", "3a", 0, 0, 0.8642], ["O", "3a", 0, 0, 0.0881], ["O", "3a", 0, 0, 0.1973], ["O", "3a", 0, 0, 0.3065], ["O", "3a", 0, 0, 0.6932], ["O", "3a", 0, 0, 0.8165], ["O", "3a", 0, 0, 0.9115]], "relaxed_in": "r²SCAN", "starting_structure": "a calculated one, made by putting other elements into a structure from the Materials Project or the Crystallography Open Database and relaxing it with the learned potential PET-OMat"}, "values": {"electron_mass_mₑ": 0.31, "electron_masses_by_direction_mₑ": {"in the ab plane": 0.29, "along c": 0.36}, "electron_density_of_states_mass_mₑ": 0.3, "effective_density_of_conduction_states_at_300_K_per_cm3": 4.2e+18, "conduction_bottom_at": "Γ", "distance_to_the_next_conduction_band_eV": 1.46, "hole_mass_mₑ": 2.3, "hole_masses_by_direction_mₑ": {"in the ab plane": 1.5, "along c": "over 50"}, "hole_density_of_states_mass_mₑ": 4.0, "effective_density_of_valence_states_at_300_K_per_cm3": 2e+20, "valence_top_at": "zone-boundary point k = (0, 0, 1.5)", "distance_to_the_next_valence_band_eV": 0.0}, "ground_state": {"method": "r²SCAN", "program": "dft", "energy_above_hull_meV_per_atom": 33, "magnetic_order": "none"}, "notes_on_the_results": {"notes": ["The valence band comes within 0.02 eV of its top at Γ too.", "Holes, whose edge lies at the zone-boundary point k = (0, 0, 1.5): 1.53 mₑ in the ab plane and 89 along c, with a harmonic mean of 2.28. Their band comes within 0.02 eV of that edge at Γ, where the gap counts as direct. Their density-of-states mass, with all bands and valleys, is 4.05 mₑ. Two bands meet at the edge, to within 5 meV."]}, "run_times": {"this_property": ["r²SCAN single point with band energies, 4 runs (11 atoms, 100 k-points): from 18 s (bands at 69 k-points) to 39 s (bands at 110 k-points) on 4 vCPUs (Intel Xeon), summing to 1.9 min.", "r²SCAN single point with band energies, 2 runs (11 atoms, 100 k-points, bands at 320 k-points): 29 to 30 s each on 16 vCPUs (Intel Xeon).", "BoltzTraP2, band interpolation and Boltzmann transport (11 atoms, 6 bands, 256 irreducible k-points): 13 s on 4 vCPUs (AMD EPYC).", "Together these used 24 vCPU-minutes."]}}